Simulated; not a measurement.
{"formula": "NaDySe2", "space_group": "R-3m", "property": "orbital make-up of the electronic states", "method": {"name": "r²SCAN+rVV10, with Löwdin's projections of the states", "program": "our DFT code", "known_error": "In our tests on 61 crystals, our DFT code and VASP agreed within 0.05 eV on a centre and 1 point on a share nine times in ten, but another choice of orbitals often changes a share by 10 to 60% of itself, and typically moves a centre by 0.1 eV, or by 0.3 for an early metal's d and 0.7 for a metal's p."}, "notes": ["Our DFT code projects the states on free atoms' orbitals, made orthogonal by Löwdin's method, and our own script averages over energy, so counts and shares are approximate.", "A shell's centre is the mean energy of the middle 80% of its filled states, over all its element's atoms, and its marks are the means around their 10% and 90% points. Its count includes its share of the bonds, so a formally empty shell has one too.", "Energies are from the valence-band top, and states are counted down to −17 eV. A shell may have gaps between its marks, so its centre is a mean and needn't be a level. Weight in a distant band can pull a mark far out, and the centre too.", "The shares of the highest filled and the lowest empty state are means over any states that are degenerate with them. Those within 0.3 eV can differ, since a flatter band nearby can outweigh that state.", "The rest of the states lies in shells that aren't named, such as most elements' outer s, or in no orbital, as between the atoms. Most metals' empty p shells aren't projected on, so their neighbours' counts and shares take in part of that weight.", "The d shell of Dy is wide enough to take in part of the neighbours' states, so its weight in the filled states can be too high.", "These states are calculated without spin–orbit coupling, which would split Se 4p.", "The remaining notes are on the crystal's structure and ground state.", "Dy is calculated as trivalent, with its 4f electrons held in the core, so their moment and levels are left out. Its PAW file is pslibrary's, regenerated with an added f projector that was set by agreement with VASP.", "The gap in r²SCAN+rVV10 is usually too narrow, but the 4f levels that are left out, above all Pr's and Tb's, can really lie inside a wide gap, and make the real one narrower still."], "values": {"filled_shells": {"Dy 5d": {"electrons_per_atom": 1.8, "centre_eV": null, "lower_mark_eV": null, "upper_mark_eV": -1.2}, "Se 4p": {"electrons_per_atom": 4.9, "centre_eV": -1.71, "lower_mark_eV": -3.0, "upper_mark_eV": -0.6}}, "shares_within_0.3_eV_of_the_valence_band_top_percent": {"Se 4p": 96, "Dy 5d": 2, "the rest": 1}, "shares_within_0.3_eV_of_the_conduction_band_bottom_percent": {"Dy 5d": 80, "Se 4p": 9, "the rest": 11}, "shares_of_the_highest_filled_state_percent": {"Se 4p": 99, "the rest": 1}, "shares_of_the_lowest_empty_state_percent": {"Dy 5d": 82, "Se 4p": 8, "the rest": 10}}, "structure": {"cell": {"a": 4.103, "c": 20.584}, "sites": [["Na", "3a", 0, 0, 0], ["Dy", "3b", 0, 0, 0.5], ["Se", "6c", 0, 0, 0.2442]], "relaxed_in": "r²SCAN+rVV10", "starting_structure": "a calculated one from the Materials Project"}, "ground_state": {"method": "r²SCAN+rVV10", "program": "our DFT code", "energy_above_hull_meV_per_atom": 0, "magnetic_order_without_4f_moments": "none"}, "notes_on_the_results": {"notes": ["Part of Dy 5d lies far down, among the s bands, which pull its lower mark down to −10.9 eV, and can pull its centre too, which comes out at −2.86 eV, so neither is given as a value."]}, "run_times": {"this_property": ["Our DFT code, r²SCAN+rVV10 single point with density of states (4 atoms, 7×7×7 k-mesh, 16×16×16 k-mesh for the density of states): 11 s on 16 vCPUs (AMD EPYC)."]}}